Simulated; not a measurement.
{"formula": "Mg5InGa4", "space_group": "P4/mmm", "property": "orbital make-up of the electronic states", "method": {"name": "r²SCAN, with Löwdin's projections of the states", "program": "our DFT code", "known_error": "In our tests on 61 crystals, our DFT code and VASP agreed within 0.05 eV on a centre and 1 point on a share nine times in ten, but another choice of orbitals often changes a share by 10 to 60% of itself, and typically moves a centre by 0.1 eV, or by 0.3 for an early metal's d and 0.7 for a metal's p."}, "notes": ["Our DFT code projects the states on free atoms' orbitals, made orthogonal by Löwdin's method, and our own script averages over energy, so counts and shares are approximate.", "A shell's centre is the mean energy of the middle 80% of its filled states, over all its element's atoms, and its marks are the means around their 10% and 90% points. Its count includes its share of the bonds, so a formally empty shell has one too.", "Energies are from the Fermi level, and states are counted down to −17 eV. A shell may have gaps between its marks, so its centre is a mean and needn't be a level. Weight in a distant band can pull a mark far out, and the centre too.", "Densities of states are of both spins, and are converged to about 5%, except beside narrow peaks and in dips. Those at the Fermi level are averaged over about 0.1 eV, so beside a steep edge they take in its tail.", "The rest of the states lies in shells that aren't named, such as most elements' outer s, or in no orbital, as between the atoms. Most metals' empty p shells aren't projected on, so their neighbours' counts and shares take in part of that weight.", "These states are calculated without spin–orbit coupling, which would split In 5p."], "caution": "The crystal's structure or ground state is in some doubt; see the notes after the results.", "structure": {"cell": {"a": 3.329, "c": 17.6}, "sites": [["Mg", "1a", 0, 0, 0], ["Mg", "2g", 0, 0, 0.1898], ["Mg", "2g", 0, 0, 0.3815], ["In", "1d", 0.5, 0.5, 0.5], ["Ga", "2h", 0.5, 0.5, 0.0947], ["Ga", "2h", 0.5, 0.5, 0.2857]], "relaxed_in": "r²SCAN", "starting_structure": "a calculated one from the Alexandria database"}, "values": {"filled_shells": {"In 5s": {"electrons_per_atom": 1.5, "centre_eV": -5.35, "lower_mark_eV": -8.2, "upper_mark_eV": -1.3}, "In 5p": {"electrons_per_atom": 2.7, "centre_eV": -3.03, "lower_mark_eV": -6.9, "upper_mark_eV": -0.6}, "Ga 4s": {"electrons_per_atom": 1.6, "centre_eV": -5.96, "lower_mark_eV": -8.9, "upper_mark_eV": -1.4}, "Ga 4p": {"electrons_per_atom": 2.8, "centre_eV": -3.07, "lower_mark_eV": -7.1, "upper_mark_eV": -0.6}}, "states_at_the_fermi_level_per_eV_per_atom": 0.34, "mean_states_per_eV_per_atom_in_ranges_from_the_fermi_level": {"−1.5 to 0 eV": 0.33, "−0.3 to 0 eV": 0.32, "0 to 0.3 eV": 0.35, "0 to 1.5 eV": 0.37}, "shares_at_the_fermi_level_percent": {"Ga 4p": 49, "Ga 4s": 13, "In 5p": 12, "In 5s": 3, "the rest": 22}, "states_at_the_fermi_level_per_eV_per_atom_of_its_element": {"In 5s": 0.1, "In 5p": 0.42, "Ga 4s": 0.11, "Ga 4p": 0.43}}, "ground_state": {"method": "r²SCAN", "program": "our DFT code", "energy_above_hull_meV_per_atom": 52, "magnetic_order": "none"}, "notes_on_the_results": {"notes": ["Within 1.5 eV of the Fermi level the density of states, per eV and atom and averaged over about 0.1 eV, is highest (0.40) at +1.40 eV. Within 1.5 eV of the Fermi level it is lowest (0.31) at −0.40 eV.", "The remaining notes are on the crystal's structure and ground state.", "Started from a learned potential's guess instead, DFT relaxes the crystal into another form, with space group P4/mmm and 19.33 Å³ per atom, which is 10 meV per atom lower, and which the energy above the hull doesn't count."]}, "run_times": {"this_property": ["Our DFT code, r²SCAN single point with density of states (10 atoms, 363 k-points, 1,600-point k-mesh for the density of states): 14 s on 16 vCPUs (AMD EPYC)."]}}